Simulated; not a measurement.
{"formula": "SrCaPt", "space_group": "Pnma", "property": "surface energy and work function", "of": {"face": "(1 0 0)", "termination": "Sr, with Ca at 0.93 Å beneath it as cut"}, "method": {"name": "r²SCAN on a slab", "program": "dft", "known_error": "In our r²SCAN tests, work functions were 0.2 eV too low on average and up to 0.7 (37 faces of 16 crystals), and five elements' mean surface energies within 21% of measurement; compounds' are untested."}, "notes": ["The surface stress is rough: in our test on one face of a metal, it went from 0.8 to 1.9 N/m with the mesh and the thickness.", "The slab is bare and stoichiometric. A learned potential (PET-OMat) chose its cut and starting positions, from which r²SCAN relaxed it. A reconstruction may have been missed, and no other thickness was tried.", "The values leave out spin–orbit coupling."], "values": {"surface_energy_J_per_m2": 0.66, "work_function_eV": 2.69, "tensile_surface_stress_averaged_over_directions_N_per_m": 1.6, "outer_atoms_move_out_from_slab_middle_A": {"Sr": -0.15}}, "structure": {"cell": {"a": 8.003, "b": 4.597, "c": 9.25}, "sites": [["Sr", "4c", 0.0265, 0.25, 0.1711], ["Ca", "4c", 0.1432, 0.25, 0.566], ["Pt", "4c", 0.2715, 0.25, 0.8789]], "relaxed_in": "r²SCAN", "starting_structure": "a guess, made by putting other elements into another crystal's structure, and relaxing or resizing it with learned potentials", "slab": {"atoms": 24, "thickness_A": 16.0, "surface_cell": {"a": 4.6, "b": 9.25, "gamma": 90.0}}}, "ground_state": {"method": "r²SCAN", "program": "dft", "energy_above_hull_meV_per_atom": 0, "magnetic_order": "none"}, "notes_on_the_results": {"notes": ["The cut breaks 14.1 Sr–Ca (3.61 to 3.77 Å), 9.4 Sr–Pt (3.34 Å), 4.7 Ca–Ca (3.47 Å), 4.7 Ca–Pt (3.02 Å) and 4.7 Sr–Sr (3.93 Å) bonds per nm², for the two new faces together."]}, "run_times": {"this_property": ["The learned potential PET-OMat, first guess at the structure, which DFT may not use (12 atoms): 10 s on 4 vCPUs (AMD EPYC).", "The learned potential PET-OMat, screening and relaxations of candidate slabs, 3 runs (at most 112 atoms): from 31 s (1 face) to 3.6 min (13 faces) on 16 vCPUs (AMD EPYC), summing to 4.8 min.", "r²SCAN relaxation in a fixed cell, 3 runs (24 atoms, cell with vacuum, 4 steps): from 32 s (24 k-points) to 63 s (32 k-points) on 16 vCPUs (Intel Xeon), summing to 2.4 min.", "r²SCAN single point, 6 runs: from 20 s (12 atoms, 648 k-points) to 72 s (24 atoms, 72 k-points, cell with vacuum) on 16 vCPUs (Intel Xeon), summing to 5.8 min.", "Together these used 3.5 vCPU-hours.", "These runs were for 3 cuts of its faces together."]}}